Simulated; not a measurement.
{"material": "amorphous Si₈₁B₁₉ oxynitride with 50% N", "nominal_atomic_percent": {"B": 7.53, "N": 30.19, "O": 30.19, "Si": 32.09}, "how_its_cells_were_made": "The learned potential PET-MAD-S 1.6 cooled 6 melts of about 99 atoms (starting temperature 4000 to 4400 K) at 110 to 120 K/ps, with its pressure corrected to DFT's, to 45% of their starting temperature, and then to 300 K in a few ps. VASP, in r²SCAN+rVV10 without spin, then relaxed each glass's atoms and volume at 0 K. Springs kept the hot anions from pairing. So fast a quench leaves more disorder than a real glass has, and the composition may really crystallise or unmix.", "caution": "Some of these results are doubtful; see the notes after them.", "cell": "Number 4 of 6. One cell's values scatter about the glass's.", "atoms_in_the_cell": {"B": 8, "N": 30, "O": 31, "Si": 32}, "structure": {"method": "A learned potential's quench, last relaxed in r²SCAN+rVV10 by our DFT code.", "cubic_cell_side_angstrom": 11.023, "positions_angstrom": {"B": [[10.33, 8.43, 6.89], [5.5, 10.18, 9.9], [2.37, 4.51, 2.83], [4.16, 6.83, 0.86], [2.34, 6.92, 10.22], [0.14, 8.81, 2.43], [2.12, 0.58, 8.7], [9.72, 9.44, 9.17]], "N": [[5.96, 7.06, 4.2], [5.87, 1.16, 1.8], [9.73, 1.41, 7.9], [8.51, 0.23, 1.37], [4.19, 3.99, 8.15], [0.17, 7.5, 2.77], [4.49, 1.76, 4.21], [10.39, 1.77, 10.73], [1.79, 5.21, 7.12], [0.72, 0.55, 1.32], [10.03, 9.58, 7.74], [7.64, 1.66, 10.17], [9.63, 8.15, 9.79], [8.79, 9.78, 3.84], [5.76, 10.49, 0.13], [10.81, 7.23, 7.41], [6.95, 2.09, 4.35], [0.67, 9.91, 3.35], [10.23, 9.32, 1.33], [2.35, 5.37, 10.1], [3.55, 0.9, 8.32], [7.35, 8.3, 6.19], [9.58, 10.61, 9.97], [2.75, 2.52, 6.14], [8.5, 3.58, 6.39], [10.2, 8.51, 5.4], [8.72, 6.95, 4.0], [1.85, 3.09, 8.41], [1.35, 7.68, 9.69], [2.45, 3.8, 3.87]], "O": [[5.9, 3.24, 6.25], [1.22, 0.23, 7.74], [2.31, 5.18, 1.72], [1.84, 0.66, 10.0], [7.01, 5.74, 1.99], [4.3, 7.44, 2.07], [1.93, 1.16, 3.79], [3.43, 7.46, 10.93], [3.76, 8.64, 4.33], [5.36, 3.76, 2.58], [0.08, 3.07, 6.15], [6.32, 3.69, 0.27], [10.61, 0.17, 5.64], [7.26, 4.74, 4.29], [4.63, 7.56, 6.56], [9.37, 6.43, 0.68], [10.45, 5.6, 9.4], [2.02, 7.74, 6.06], [4.77, 5.63, 0.64], [6.21, 5.71, 6.82], [5.58, 0.6, 6.58], [5.56, 9.57, 2.73], [8.7, 4.12, 10.52], [0.08, 4.53, 0.63], [0.23, 5.98, 5.08], [7.93, 8.53, 1.26], [5.33, 9.95, 8.65], [2.01, 2.89, 0.34], [3.54, 9.86, 6.63], [3.29, 10.79, 1.99], [6.82, 3.9, 8.69]], "Si": [[10.45, 7.04, 4.13], [10.69, 0.06, 7.29], [9.31, 8.02, 0.44], [8.42, 8.41, 4.96], [8.64, 9.74, 2.15], [4.48, 10.82, 7.47], [1.02, 1.62, 0.02], [5.75, 4.35, 7.57], [7.41, 3.49, 5.22], [2.58, 4.67, 8.61], [9.88, 5.16, 10.83], [1.67, 4.48, 0.35], [4.91, 10.72, 1.75], [7.09, 0.76, 0.58], [2.87, 2.3, 4.46], [5.87, 4.75, 1.39], [9.71, 2.68, 6.81], [10.92, 7.16, 9.12], [7.29, 6.16, 3.54], [3.34, 2.49, 7.77], [1.71, 0.07, 2.62], [3.45, 8.41, 5.89], [10.18, 0.07, 0.59], [1.49, 3.54, 6.76], [10.44, 10.02, 4.51], [5.64, 1.74, 5.44], [5.71, 2.26, 3.09], [6.13, 7.18, 6.01], [9.3, 1.22, 9.59], [0.99, 6.52, 6.43], [4.94, 8.15, 3.34], [7.35, 3.37, 10.12]]}}, "density": {"method": "The volume that VASP's r²SCAN+rVV10 gave after the learned potential's quench.", "known_error": "It was 4% from the measured density (root mean square) in 45 oxide glasses and dense films.", "g_per_cm3": 2.36}, "thermal_conductivity": {"method": "Calculated by the harmonic theory of Allen and Feldman, in r²SCAN+rVV10 without spin, by our plane-wave PAW DFT code. That relaxed the cell's atoms again at its volume, to 0.003 eV/Å, and found its force constants by perturbation theory, at 500 eV and Γ. They were interpolated to 4×4×4 wavevectors, with the long-ranged forces of the Born charges. A mode's diffusivity sums its couplings to the others by the heat flux, and we gave that sum's delta function a Gaussian's standard deviation of 1.7 meV, which is four spacings of the lower half of the modes. The modes have Bose–Einstein statistics, and the structure is frozen at every temperature. Anharmonicity, the long free paths of sound waves, any electrons' heat and a film's interfaces are left out.", "known_error": "It usually reads low, and it failed its check on films. For about 55 bulk oxide glasses at room temperature, it gave a median 0.8 of the measured value, and 0.65 to 1.1 for eight in ten. About a quarter of those were measured as diffusivities, which we multiplied by our own heat capacities. For 19 oxide and nitride films the median was 0.8 too, but that range was 0.5 to 1.6, and it predicted the changes between one laboratory's films no better than assuming none. In–Zn and In–Ga–Zn oxides read 0.45 to 0.75, and no oxide of Hf or Zr could be checked. Other temperatures are nearly unchecked, and the cold values can be much lower still, as Si₃N₄'s was at 100 K.", "at_300_k_w_per_m_k": 0.938, "along_x_y_and_z_at_300_k_w_per_m_k": [0.878, 0.898, 1.04], "by_temperature_w_per_m_k": {"100 K": 0.405, "150 K": 0.601, "200 K": 0.746, "250 K": 0.855, "300 K": 0.938, "400 K": 1.05, "500 K": 1.12, "600 K": 1.17}}, "dielectric_response": {"method": "Perturbation theory in r²SCAN+rVV10 by our DFT code, on a shifted 2×2×2 mesh, with the ions' part from the harmonic modes at Γ. One soft mode can dominate that part in a cell.", "known_error": "These weren't themselves checked against measurements. In 356 oxide cells both constants were a median 2% above those of a method in VASP, whose static constant erred by about 25% against measured oxides. That one was 1.6 to 1.8 times too high for five of nine films with much La or Zr, and only 0.4 to 0.6 of the four highest measured constants, those of Nb₂O₅, SrTa₂O₆, LaLuO₃ and a bismuth borate.", "electronic_dielectric_constant": 2.83, "static_dielectric_constant": 5.17, "mean_born_charges_e": {"B": 2.04, "N": -2.05, "O": -1.8, "Si": 3.15}}, "notes_on_the_results": {"caution": ["In this cell, as last relaxed in r²SCAN+rVV10 by our DFT code, boron has only two neighbours within 2 Å at 2 of 8 sites. The learned potential's fast quench often leaves such atoms, which a real glass needn't have. In r²SCAN+rVV10, cells with them typically have a harmonic mode at 1,800 to 2,100 cm⁻¹, which cells without them lack."]}, "run_times": ["r²SCAN+rVV10 relaxation, perturbation theory with a field and Allen–Feldman sums in our DFT code (101 atoms): 356 s on 16 vCPUs (AMD EPYC)."]}